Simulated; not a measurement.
{"formula": "CaMgAu2", "space_group": "R-3m", "property": "orbital make-up of the electronic states", "method": {"name": "r²SCAN, with Löwdin's projections of the states", "program": "our DFT code", "known_error": "In our tests on 61 crystals, our DFT code and VASP agreed within 0.05 eV on a centre and 1 point on a share nine times in ten, but another choice of orbitals often changes a share by 10 to 60% of itself, and typically moves a centre by 0.1 eV, or by 0.3 for an early metal's d and 0.7 for a metal's p."}, "notes": ["Our DFT code projects the states on free atoms' orbitals, made orthogonal by Löwdin's method, and our own script averages over energy, so counts and shares are approximate.", "A shell's centre is the mean energy of the middle 80% of its filled states, over all its element's atoms, and its marks are the means around their 10% and 90% points. Its count includes its share of the bonds, so a formally empty shell has one too.", "Energies are from the Fermi level, and states are counted down to −12 eV. A shell may have gaps between its marks, so its centre is a mean and needn't be a level. Weight in a distant band can pull a mark far out, and the centre too.", "Densities of states are of both spins, and are converged to about 5%, except beside narrow peaks and in dips. Those at the Fermi level are averaged over about 0.1 eV, so beside a steep edge they take in its tail.", "The empty d shell of Ca is projected on for the shares, and not for the counts.", "The d shell of Ca is wide enough to take in part of the neighbours' states, so its weight at the Fermi level can be too high.", "These states are calculated without spin–orbit coupling, which would split Au 5d."], "caution": "Some of these results are doubtful; see the notes after them.", "structure": {"cell": {"a": 4.659, "c": 14.086}, "sites": [["Ca", "3a", 0, 0, 0], ["Mg", "3b", 0, 0, 0.5], ["Au", "6c", 0, 0, 0.215]], "relaxed_in": "r²SCAN", "starting_structure": "a calculated one from the Alexandria database"}, "values": {"filled_shells": {"Au 5d": {"electrons_per_atom": 9.8, "centre_eV": -4.86, "lower_mark_eV": -5.8, "upper_mark_eV": -3.9}}, "states_at_the_fermi_level_per_eV_per_atom": 0.43, "mean_states_per_eV_per_atom_in_ranges_from_the_fermi_level": {"−1.5 to 0 eV": 0.29, "−0.3 to 0 eV": 0.38, "0 to 0.3 eV": 0.48, "0 to 1.5 eV": 0.46}, "shares_at_the_fermi_level_percent": {"Ca 3d": 25, "Au 5d": 5, "the rest": 70}, "states_at_the_fermi_level_per_eV_per_atom_of_its_element": {"Ca 3d": 0.43, "Au 5d": 0.042}}, "ground_state": {"method": "r²SCAN", "program": "our DFT code", "energy_above_hull_meV_per_atom": 36, "magnetic_order": "none"}, "notes_on_the_results": {"notes": ["Within 1.5 eV of the Fermi level the density of states, per eV and atom and averaged over about 0.1 eV, is highest (0.52) at +0.35 eV. Within 1.5 eV of the Fermi level it is lowest (0.24) at −1.05 eV.", "The rest of the states lies in shells that aren't named, such as most elements' outer s, or in no orbital, as between the atoms. At the Fermi level it is so large that the named shells are a poor description. Most metals' empty p shells aren't projected on, so their neighbours' counts and shares take in part of that weight.", "The remaining notes are on the crystal's structure and ground state.", "Another structure of this formula, one from Alexandria in space group P4/mmm, lies 6 meV per atom below the crystal."]}, "run_times": {"this_property": ["Our DFT code, r²SCAN single point with density of states, 2 runs (4 atoms, 9×9×9 k-mesh, 17×17×17 k-mesh for the density of states): 23 s each on 4 vCPUs (AMD EPYC).", "Of these, the runs added for the analysis of the shells (methods run: r²SCAN) used 92 vCPU-seconds.", "Of these, the runs added for the analysis of the Fermi level (methods run: r²SCAN) used 92 vCPU-seconds.", "A calculation may also rest on runs that weren't added for it."]}}